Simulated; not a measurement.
{"formula": "MgHfIrPd", "space_group": "F-43m", "property": "relaxed structure and formation energy", "method": {"name": "r²SCAN", "program": "dft", "known_error": "On alloys and other crystals with few anions or none in our tests, it missed measured formation enthalpies by 0.05 eV per atom and volumes by 1.5% on average. Its competing phases and elements may have used any of our builds. Put on one zero, their energies agreed within 0.13 meV per atom in nine of ten, but about one magnetic run in fifty ended in another state."}, "notes": ["A learned potential took the relaxation's first steps, and DFT finished it. No distortion of lower symmetry was looked for, except any that an order of spins or orbitals brings, so the crystal may be unstable against one.", "The values with spin–orbit coupling rest on a further run, with no atom moved. All the others leave it out.", "The hull is built from a list of measured and predicted phases of these elements, in the same method. Most of those were relaxed by a learned potential and then loosely by DFT, which in a few left the potential's cell as it was.", "In our tests the cohesive energies of 22 transition metals missed by 0.4 eV per atom on average, and a compound carries its elements' errors in proportion.", "The states at the Fermi level are averaged over about 0.1 eV.", "Our list of phases has no other structure of this formula, so none was compared."], "structure": {"cell": {"a": 6.412}, "sites": [["Mg", "4a", 0, 0, 0], ["Hf", "4b", 0.5, 0.5, 0.5], ["Ir", "4c", 0.25, 0.25, 0.25], ["Pd", "4d", 0.75, 0.75, 0.75]], "relaxed_in": "r²SCAN", "before_relaxation": {"source": "a calculated one from the Alexandria database", "space_group": "F-43m", "cell": {"a": 6.452}, "sites": [["Mg", "4a", 0, 0, 0], ["Hf", "4b", 0.5, 0.5, 0.5], ["Ir", "4c", 0.25, 0.25, 0.25], ["Pd", "4d", 0.75, 0.75, 0.75]]}}, "values": {"formation_energy_eV_per_atom": -0.82, "energy_above_hull_meV_per_atom": 66, "cohesive_energy_eV_per_atom": 5.64, "band_gap_eV": 0.0, "states_at_fermi_level_per_eV_per_atom": 0.46, "unenhanced_sommerfeld_coefficient_mJ_per_K2_per_mol_of_atoms": 1.07, "density_g_per_cm3": 12.64, "volume_Å3_per_atom": 16.47, "magnetic_order": "none", "formation_energy_with_spin_orbit_eV_per_atom": -0.813, "band_gap_with_spin_orbit_eV": 0.0, "states_at_fermi_level_with_spin_orbit_per_eV_per_atom": 0.47, "dimensions_of_bonding": 3, "is_polar": false, "nearest_neighbours_Å": {"Hf–Ir": 2.78, "Mg–Ir": 2.78, "Mg–Pd": 2.78}, "neighbours": {"Mg": "4 Ir at 2.78 Å, 4 Pd at 2.78 Å and 6 Hf at 3.21 Å", "Hf": "4 Ir at 2.78 Å, 4 Pd at 2.78 Å and 6 Mg at 3.21 Å", "Ir": "4 Mg at 2.78 Å, 4 Hf at 2.78 Å and 6 Pd at 3.21 Å", "Pd": "4 Mg at 2.78 Å, 4 Hf at 2.78 Å and 6 Ir at 3.21 Å"}, "lowest_mixture_of_other_formulas": [{"formula": "HfIr", "space_group": "Cmcm", "share_of_atoms": 0.5, "formation_energy_eV_per_atom": -1.053, "structure_is_by_analogy": true}, {"formula": "MgPd", "space_group": "Pm-3m", "share_of_atoms": 0.5, "formation_energy_eV_per_atom": -0.717, "structure_is_from": "the Materials Project"}], "energy_above_that_mixture_meV_per_atom": 66}, "notes_on_the_results": {"notes": ["The formation energy is relative to hcp Mg, hcp Hf, fcc Ir and fcc Pd (ferromagnetic in r²SCAN, unlike the real metal; the moments lower that metal by about 10 meV per Pd atom).", "No lower state came from starting with parallel or opposed spins."]}, "run_times": {"relaxation_and_ground_state": ["The learned potential PET-MAD, first guess at the structure, which DFT may not use (4 atoms): 11 s on 4 vCPUs (AMD EPYC).", "r²SCAN single point, 7 runs: from 6 s (4 atoms, 8×8×8 k-mesh, light settings) to 18 s (8 atoms, 256 k-points, spin-polarised, light settings) on 4 vCPUs (AMD EPYC), summing to 70 s.", "r²SCAN relaxation, 2 runs (4 atoms, 4 steps): 7 s (8×8×8 k-mesh) and 17 s (15×15×15 k-mesh) on 4 vCPUs (AMD EPYC).", "r²SCAN single point with band energies (4 atoms, 9×9×9 k-mesh, bands at 132 k-points): 12 s on 4 vCPUs (AMD EPYC).", "r²SCAN single point with density of states (4 atoms, 13×13×13 k-mesh): 13 s on 4 vCPUs (AMD EPYC).", "r²SCAN+SOC single point with density of states (4 atoms, 13×13×13 k-mesh): 12 s on 16 vCPUs (AMD EPYC).", "Together these used 12 vCPU-minutes."]}}